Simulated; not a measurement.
{"material": "amorphous Ge₄₀As₂₁Te₃₉", "nominal_atomic_percent": {"As": 21.0, "Ge": 40.0, "Te": 39.0}, "how_its_cells_were_made": "A learned potential (a NEP) cooled 6 melts of about 100 atoms (starting temperature 1200 K) at 0.7 K/ps, under 0.3 GPa, and another, PET-MAD, annealed them. VASP, in r²SCAN+rVV10 without spin, then relaxed each glass's atoms and volume at 0 K. The melts were cooled under a load, which was chosen to bring six trial glasses near their measured densities. So fast a quench leaves more disorder than a real glass has, and the composition may really crystallise or unmix.", "cell": "Number 4 of 6. One cell's values scatter about the glass's.", "atoms_in_the_cell": {"As": 22, "Ge": 41, "Te": 40}, "structure": {"method": "A learned potential's quench, last relaxed in r²SCAN+rVV10 by our DFT code.", "cubic_cell_side_angstrom": 14.449, "positions_angstrom": {"As": [[13.45, 7.63, 13.94], [2.45, 5.66, 12.86], [8.37, 10.05, 4.68], [7.11, 11.79, 0.82], [1.79, 7.49, 5.84], [4.88, 11.68, 4.92], [11.23, 7.34, 12.93], [12.18, 1.82, 0.68], [2.16, 8.59, 0.82], [11.34, 13.82, 3.47], [2.59, 8.12, 12.84], [14.31, 1.76, 13.92], [8.45, 7.01, 10.77], [1.71, 1.11, 1.01], [14.13, 13.94, 12.85], [10.17, 9.56, 12.84], [7.33, 12.27, 5.09], [11.69, 7.01, 10.54], [0.29, 8.84, 12.24], [11.46, 3.22, 4.5], [4.61, 11.65, 1.25], [11.88, 13.37, 13.67]], "Ge": [[13.41, 4.73, 4.66], [4.89, 2.86, 14.24], [8.44, 12.58, 12.33], [6.22, 8.5, 13.95], [2.55, 13.23, 7.82], [8.81, 9.5, 10.67], [2.47, 6.46, 2.18], [12.61, 1.49, 3.08], [13.63, 1.37, 8.28], [4.85, 10.53, 7.18], [11.59, 4.54, 10.52], [10.73, 10.68, 5.69], [1.26, 5.55, 9.81], [6.41, 6.83, 12.08], [11.67, 2.35, 6.84], [13.52, 9.14, 8.52], [14.1, 7.46, 10.3], [0.93, 5.64, 7.34], [6.33, 0.08, 7.33], [7.31, 5.12, 7.14], [11.97, 4.19, 14.4], [7.37, 13.22, 2.78], [13.55, 6.48, 2.81], [1.27, 13.23, 0.17], [11.46, 12.01, 9.54], [4.22, 3.09, 6.07], [14.11, 5.22, 13.41], [13.98, 8.43, 6.2], [12.27, 12.57, 1.56], [0.86, 11.67, 6.79], [11.5, 12.71, 7.06], [7.3, 6.02, 3.14], [4.59, 0.27, 11.14], [4.73, 6.09, 3.64], [7.91, 2.27, 10.5], [6.91, 7.03, 8.82], [6.19, 2.42, 3.14], [4.48, 9.23, 1.2], [3.69, 4.63, 10.87], [8.43, 10.13, 2.16], [9.31, 0.5, 9.2]], "Te": [[10.19, 3.59, 12.53], [0.23, 11.57, 1.88], [11.85, 0.32, 10.13], [6.96, 2.38, 5.65], [12.54, 9.38, 4.23], [4.42, 12.08, 9.27], [13.71, 13.85, 6.19], [10.07, 3.87, 8.42], [7.11, 9.31, 7.47], [8.86, 6.29, 5.3], [2.99, 2.12, 12.41], [5.49, 1.98, 9.1], [3.78, 3.39, 3.4], [4.27, 5.53, 0.33], [11.13, 5.58, 2.03], [9.86, 0.33, 6.54], [6.33, 4.2, 12.31], [7.82, 3.8, 1.67], [2.71, 9.07, 7.74], [3.39, 12.18, 13.4], [0.7, 0.91, 3.4], [0.6, 4.65, 1.44], [4.64, 7.4, 10.23], [14.36, 11.49, 9.31], [8.53, 12.44, 9.56], [9.34, 0.33, 2.11], [5.3, 0.21, 2.18], [4.76, 5.81, 6.33], [14.03, 3.51, 10.38], [11.02, 10.26, 1.55], [12.75, 6.11, 6.9], [6.99, 0.48, 12.57], [10.83, 9.27, 8.02], [4.04, 14.21, 5.87], [12.34, 11.03, 12.54], [8.3, 7.68, 1.02], [1.72, 0.73, 9.31], [5.46, 8.91, 3.6], [1.01, 3.45, 5.9], [6.57, 10.45, 12.06]]}}, "density": {"method": "The volume that VASP's r²SCAN+rVV10 gave after the learned potential's quench.", "known_error": "It was about 4% under the measured density in 32 chalcogenide glasses and films.", "g_per_cm3": 5.36}, "thermal_conductivity": {"method": "Calculated by the harmonic theory of Allen and Feldman, in r²SCAN+rVV10 without spin, by our plane-wave PAW DFT code. That relaxed the cell's atoms again at its volume, to 0.003 eV/Å, and found its force constants by perturbation theory, at 300 eV and Γ. They were interpolated to 4×4×4 wavevectors. The long-ranged forces of the Born charges are left out in this cell, where the filled and empty levels at that k-point, which may be a defect's, lie within 0.5 eV, and the levels there are smeared by 0.05 eV. A mode's diffusivity sums its couplings to the others by the heat flux, and we gave that sum's delta function a Gaussian's standard deviation of 0.36 meV, which is four spacings of the lower half of the modes. The modes have Bose–Einstein statistics, and the structure is frozen at every temperature. Anharmonicity, the long free paths of sound waves, any electrons' heat and a film's interfaces are left out.", "known_error": "It usually reads low, and it failed its check on changes. For about 35 chalcogenide glasses and films at room temperature, it gave a median of about 0.75 of the measured value, and 0.6 to 1.15 for eight in ten. Most bulk selenides read about 0.7, as did Ge₂Sb₂Te₅, the best-measured film, while one laboratory's films and two Te-rich glasses mostly read high. It followed the changes among bulk Ge–Ga–Se glasses, but among like tellurides it did worse than assuming none. Other temperatures are unchecked, and many such glasses soften or crystallise below 600 K.", "at_300_k_w_per_m_k": 0.166, "along_x_y_and_z_at_300_k_w_per_m_k": [0.159, 0.179, 0.161], "by_temperature_w_per_m_k": {"100 K": 0.153, "150 K": 0.161, "200 K": 0.164, "250 K": 0.166, "300 K": 0.166, "400 K": 0.167, "500 K": 0.168, "600 K": 0.168}}, "run_times": ["r²SCAN+rVV10 relaxation, perturbation theory and Allen–Feldman sums in our DFT code (103 atoms): 953 s on 16 vCPUs (AMD EPYC)."]}